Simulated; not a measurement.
{"formula": "TlCaMnBr6", "space_group": "P-3", "property": "magnetic ground state among collinear orders", "method": {"name": "r²SCAN+U+rVV10 (U = 1.7 eV on Mn)", "program": "dft", "known_error": "On oxides and halides with a U in our tests, it told rightly whether a magnet has a net moment or is an antiferromagnet in 158 of 184, missed measured ordered moments by 0.3 μB on average, and gave an order to 10 of 11 that really have none. Its competing phases and elements may have used any of our builds. Put on one zero, their energies agreed within 0.13 meV per atom in nine of ten, but about one magnetic run in fifty ended in another state."}, "notes": ["The moments are spins alone, and a site's is that within a sphere whose radius is about 0.4 of its atom's shortest bond.", "The values with spin–orbit coupling rest on a further run, with no atom moved and the spins started along c. All the others leave it out.", "In our tests on five chlorides and bromides, the gap in r²SCAN with a U was up to 1.5 eV too narrow."], "caution": "Some of these results are doubtful; see the notes after them.", "structure": {"cell": {"a": 7.121, "c": 12.936}, "sites": [["Tl", "1a", 0, 0, 0], ["Tl", "1b", 0, 0, 0.5], ["Ca", "2d", "1/3", "2/3", 0.2311], ["Mn", "2d", "1/3", "2/3", 0.7461], ["Br", "6g", 0.009, 0.3777, 0.6432], ["Br", "6g", 0.0327, 0.6844, 0.8823]], "relaxed_in": "r²SCAN+U+rVV10 (U = 1.7 eV on Mn)", "starting_structure": "a calculated one from the Alexandria database"}, "values": {"magnetic_order": "antiferromagnetic", "kind_of_order_is_decided_in_this_method": true, "net_moment_μB_per_formula_unit": 0.0, "site_moments_μB": {"Mn": [4.45, -4.45]}, "with_spin_orbit": {"sizes_of_spin_moments_μB": {"Mn": 4.45}}, "without_it_on_the_same_k_points": {"sizes_of_spin_moments_μB": {"Mn": 4.45}}, "list_of_orders_from_another_structure_or_filling": [{"order": "parallel spins", "energy_meV_per_magnetic_atom": 0}, {"order": "spins opposed in none of the Mn–Mn pairs at 7.08 Å and half at 7.60 Å", "energy_meV_per_magnetic_atom": 29}, {"order": "spins opposed in 2/3 of the Mn–Mn pairs at 7.08 Å and 2/3 at 7.60 Å", "energy_meV_per_magnetic_atom": 33}, {"order": "the ground state's order (spins opposed in none of the Mn–Mn pairs at 7.08 Å and all at 7.60 Å)", "energy_meV_per_magnetic_atom": 40}]}, "ground_state": {"method": "r²SCAN+U+rVV10", "program": "dft", "energy_above_hull_meV_per_atom": 63}, "notes_on_the_results": {"notes": ["By their coarse meshes of k-points, the list's energies can be several meV off.", "The runs in the list of orders had another structure, spin state or filling of the orbitals than the ground state, so their energies don't measure the coupling of its spins.", "The crystal's relaxation began in space group P-31c with 18 atoms in the primitive cell, and didn't keep that symmetry.", "Spins are parallel out to 7.12 Å, and opposed in all of the Mn–Mn pairs at 7.58 Å and in all at 7.75 Å. The spins form alternating (001) layers, 6.4 to 6.6 Å apart. With its spins parallel, the net moment is 5.00 μB per formula unit, which counts the spin outside the spheres too.", "No state is clearly lower than this one, of those found from 11 collinear starts. The list's distances and energies, per Mn, are from rougher runs with fewer k-points, on the structure to which parallel spins first relaxed. With the two compared states relaxed and with the full k-points, this state lies 12.2 meV per Mn below parallel spins. The list leaves out further states, from +45 up.", "This order ends lower than in the list, after a relaxation that shifts atoms by up to 0.24 Å.", "Parallel spins gain 41 meV per Mn by a distortion that changes the crystal's symmetry, to which an opposed order led, and the comparison allows for that."]}}